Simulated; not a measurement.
{"formula": "Sr3BCNCl2", "space_group": "Pnma", "property": "spin–orbit splittings at the band edges", "method": {"name": "r²SCAN with spin–orbit coupling", "program": "dft", "known_error": "In our tests on 11 semiconductors with no atom heavier than tellurium, r²SCAN's split-off energies were typically 5% under the measured ones (in Carrier and Wei, arXiv:cond-mat/0403409), while its gaps are usually too narrow, and its spin splittings have had only one test against measurement (Sakano et al., arXiv:1205.3005)."}, "notes": ["The bands, and so the gap, were made self-consistent with spin–orbit coupling, with no atom moved.", "The crystal has an inversion, which with time reversal keeps every level twofold, so no band's spins are split.", "The remaining notes are on the crystal's structure and ground state.", "The gap in r²SCAN is typically 20 to 30% too narrow, by our tests."], "values": {"r²SCAN_gap_without_the_coupling_eV": 2.19, "r²SCAN_gap_with_the_coupling_eV": 2.19, "valence_top_at": "Γ", "conduction_bottom_at": "Γ", "valence_spin_splitting_meV": 0, "valence_spin_splitting_coefficient_α_eV_Å": 0, "conduction_spin_splitting_meV": 0, "conduction_spin_splitting_coefficient_α_eV_Å": 0}, "structure": {"cell": {"a": 14.617, "b": 4.073, "c": 11.674}, "sites": [["Sr", "4c", 0.1111, 0.25, 0.1325], ["Sr", "4c", 0.3241, 0.25, 0.3016], ["Sr", "4c", 0.3573, 0.25, 0.9381], ["B", "4c", 0.2557, 0.25, 0.6089], ["C", "4c", 0.2849, 0.25, 0.7265], ["N", "4c", 0.2426, 0.25, 0.4935], ["Cl", "4c", -0.0028, 0.25, 0.3603], ["Cl", "4c", 0.0435, 0.25, 0.8915]], "relaxed_in": "r²SCAN", "starting_structure": "a calculated one from the Materials Project"}, "ground_state": {"method": "r²SCAN", "program": "dft", "energy_above_hull_meV_per_atom": 0, "magnetic_order": "none"}, "notes_on_the_results": {"notes": ["Without the coupling, neither edge is a threefold level that lies clear of the other bands, so no split-off energy is given."]}, "run_times": {"this_property": ["r²SCAN+SOC single point with band energies (32 atoms, 12 k-points, with a search for the band edges over many further k-points): 85 s on 16 vCPUs (AMD EPYC)."]}}